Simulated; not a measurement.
{"material": "amorphous Al₀.₇Ga₀.₃O₁.₅ on monolayer WSe₂", "family": "amorphous insulators on monolayer channels", "design": {"channel": "WSe2", "host": "Al", "guest": "Ga", "share": 0.3, "nitrogen": 0}, "what": "one periodic stack of amorphous Al₀.₇Ga₀.₃O₁.₅ and monolayer WSe₂, with two interfaces", "formula": "Al42Ga18W12H8O94Se24", "method": "A stack is periodic, with one perfect trigonal prismatic sheet of 12 formula units between the two faces of a film of the insulator. The film was melted and quenched alone by the learned potential PET-MAD, with every mass set to 25 u, and four hydrogens on each face, which extra anions balance (two H₂O in an oxide). Restraints kept it within 21 Å, the anions apart, and each hydrogen on an anion near its face. That potential, with D3's dispersion, laid the sheet on the film and set the stack's height. Then r²SCAN+rVV10 relaxed its atoms for up to about eight steps at Γ, and r²SCAN at one other k-point lined up the sheet and the film's middle by the potentials at their atoms. The insulator's edges are medians over 6 cells of the glass alone, which PET-MAD quenched and r²SCAN relaxed. They are from PBE0 with 1/ε∞ of exact exchange, in one snapshot of PET-MAD's zero-point and 300 K vibrations. The sheet is cut from the 2H crystal, as r²SCAN+rVV10 relaxes that. Its edges are the free sheet's in HSE06, each moved as spin–orbit coupling moves r²SCAN's. The code is our DFT code, but for the crystal, the spin–orbit shifts and the glass's ε∞, which are VASP's.", "check_against_measurements": {"summary": "This method failed its check, against 20 barriers for holes by photoemission on MoS₂ and WS₂ of one or more layers. A change of insulator was 1.31 eV off (root mean square), where 0.5 was allowed and predicting no change gives 1.28. The values were 1.0 eV off, and the worst, one each of TiO₂ and ZnO, 2.5 eV. Three changes of channel on silica were 0.95 eV off, against 0.57. Six conduction edges by internal photoemission were from 0.4 eV too low to 1.4 eV too high. These figures are from before hydrogen was tethered to the anions in the melt. The channel's gap, which the barrier for electrons subtracts, is unchecked, as are the density, the permittivity and the bonds.", "properties": {}}, "caveats": ["The barriers rest on the dipoles of the film's faces, which the potential and the assumed amount of hydrogen set, and the standard errors leave that out. The potential feels no long-range field, and nothing keeps a film unpolarised. So a stack's barriers are for the film's middle, between faces whose own can differ by 2 eV. An insulator that is grown on a sheet may meet it quite differently, and its screening of the sheet's gap isn't included.", "A stack has a gap if r²SCAN gives it over 0.3 eV at its one k-point. The others are averaged in, and the mean is unsound if they are the majority.", "By our own rule, a cell is partly crystallised if its cations' strongest Bragg peak is over half a perfect crystal's. Glassy ones have 0.15 to 0.4 of it, and some lie between.", "The hybrid's gaps of these glasses can miss those of real films by about 2 eV either way. Silica's is 9.9 eV against a measured 8.9 (Afanas'ev and Stesmans, 2000).", "The quick quench leaves defects in some films, such as molecules of water, or silicon with under four anions."], "this_stack": {"electron_barrier_ev": 0.891, "hole_barrier_ev": 3.556, "r2scan_gap_at_one_k_point_ev": 2.295}, "mean_of_all_stacks": {"electron_barrier_ev": 0.31, "hole_barrier_ev": 4.136, "percent_with_a_gap": 100.0}, "partly_crystallised": false, "strongest_bragg_peak_of_the_cations": 0.264, "closest_pair_across_without_hydrogen": {"atoms": "Se–O", "angstrom": 2.88}, "hydrogens_on_no_anion": 0, "oxygens_with_two_or_more_hydrogens": 0, "quench_ps": 15.3, "structure_from_learned_potential": {"lattice_angstrom": [[11.424, 0.0, 0.0], [-5.712, 9.894, 0.0], [0.0, 0.0, 26.872]], "sites_fractional": [["W", 0.1562, 0.6373, 0.0593], ["Se", 0.8233, 0.3037, 0.997], ["Se", 0.8231, 0.3042, 0.1211], ["W", 0.3241, 0.9707, 0.06], ["Se", 0.99, 0.6367, 0.9969], ["Se", 0.9888, 0.6366, 0.1212], ["W", 0.1565, 0.1394, 0.0597], ["Se", 0.8232, 0.8041, 0.9965], ["Se", 0.8209, 0.8017, 0.1189], ["W", 0.3228, 0.471, 0.059], ["Se", 0.9907, 0.1381, 0.9972], ["Se", 0.9882, 0.1368, 0.1212], ["W", 0.4891, 0.8044, 0.0589], ["Se", 0.1564, 0.4712, 0.9971], ["Se", 0.1567, 0.471, 0.1212], ["W", 0.4897, 0.3044, 0.0591], ["Se", 0.1559, 0.9702, 0.9996], ["Se", 0.1547, 0.9702, 0.1211], ["W", 0.6552, 0.636, 0.0579], ["Se", 0.3228, 0.304, 0.9973], ["Se", 0.3237, 0.3055, 0.1213], ["W", 0.8228, 0.9709, 0.0587], ["Se", 0.4883, 0.6378, 0.9967], ["Se", 0.4905, 0.6381, 0.1205], ["W", 0.6565, 0.1377, 0.0592], ["Se", 0.3224, 0.8048, 0.9975], ["Se", 0.3233, 0.8036, 0.1215], ["W", 0.8229, 0.4702, 0.0589], ["Se", 0.489, 0.1368, 0.9975], ["Se", 0.4906, 0.1384, 0.1214], ["W", 0.988, 0.8014, 0.059], ["Se", 0.656, 0.4693, 0.9965], ["Se", 0.6565, 0.4716, 0.1206], ["W", 0.9899, 0.3045, 0.0592], ["Se", 0.6559, 0.971, 0.997], ["Se", 0.6567, 0.9703, 0.1208], ["Al", 0.7509, 0.8296, 0.2729], ["O", 0.5147, 0.8548, 0.5412], ["O", 0.1798, 0.0098, 0.4225], ["Al", 0.9847, 0.0734, 0.333], ["Al", 0.1089, 0.4577, 0.5312], ["O", 0.9295, 0.722, 0.3866], ["Al", 0.6446, 0.5556, 0.3445], ["O", 0.7841, 0.5641, 0.4852], ["Al", 0.9427, 0.7746, 0.3218], ["O", 0.3301, 0.0199, 0.7163], ["O", 0.7541, 0.6872, 0.3048], ["O", 0.6543, 0.6316, 0.7693], ["O", 0.9122, 0.4697, 0.3946], ["Al", 0.6837, 0.7654, 0.6188], ["O", 0.6827, 0.425, 0.3491], ["O", 0.263, 0.5905, 0.6716], ["Al", 0.2711, 0.0311, 0.8336], ["O", 0.1373, 0.2152, 0.8516], ["O", 0.6904, 0.741, 0.4963], ["O", 0.7203, 0.2547, 0.3094], ["Al", 0.3916, 0.5618, 0.6469], ["O", 0.922, 0.7422, 0.7384], ["O", 0.4589, 0.5079, 0.6954], ["O", 0.3523, 0.1878, 0.8015], ["O", 0.1381, 0.9178, 0.7936], ["O", 0.15, 0.4359, 0.3959], ["Al", 0.0029, 0.2956, 0.6294], ["O", 0.3212, 0.9344, 0.3903], ["Al", 0.1246, 0.2201, 0.5121], ["O", 0.9787, 0.6449, 0.5602], ["O", 0.8349, 0.155, 0.6173], ["O", 0.4075, 0.1868, 0.3438], ["O", 0.4793, 0.9476, 0.3314], ["O", 0.5617, 0.727, 0.26], ["O", 0.0851, 0.4537, 0.5979], ["Al", 0.1055, 0.1913, 0.6968], ["Al", 0.851, 0.2155, 0.5049], ["O", 0.9775, 0.3974, 0.3163], ["O", 0.9917, 0.2342, 0.5455], ["O", 0.2161, 0.9338, 0.5186], ["O", 0.9331, 0.8631, 0.4743], ["O", 0.2092, 0.404, 0.4991], ["Al", 0.2409, 0.0371, 0.3593], ["Ga", 0.2839, 0.8373, 0.3258], ["O", 0.2576, 0.2026, 0.5411], ["Ga", 0.8099, 0.7072, 0.4407], ["Ga", 0.5494, 0.0276, 0.5211], ["O", 0.4419, 0.699, 0.7456], ["O", 0.6528, 0.0965, 0.8473], ["Al", 0.2637, 0.6236, 0.7366], ["Al", 0.8054, 0.0468, 0.4212], ["Al", 0.8296, 0.8997, 0.5164], ["O", 0.8908, 0.1578, 0.36], ["Al", 0.2827, 0.4593, 0.4386], ["O", 0.7132, 0.7864, 0.6852], ["O", 0.5604, 0.9357, 0.6637], ["O", 0.1803, 0.7266, 0.7351], ["Al", 0.4347, 0.354, 0.6653], ["Al", 0.708, 0.1034, 0.6626], ["O", 0.9316, 0.9181, 0.3011], ["Al", 0.0298, 0.0054, 0.4363], ["O", 0.2714, 0.515, 0.2835], ["O", 0.9298, 0.6091, 0.2976], ["O", 0.5078, 0.709, 0.6167], ["Al", 0.1708, 0.0284, 0.5593], ["Al", 0.7205, 0.1174, 0.7783], ["O", 0.1306, 0.2302, 0.7621], ["O", 0.3662, 0.9515, 0.8125], ["Al", 0.7483, 0.6659, 0.7172], ["Ga", 0.8007, 0.1499, 0.3011], ["Ga", 0.3911, 0.7457, 0.4945], ["O", 0.1437, 0.4972, 0.7718], ["Al", 0.2542, 0.887, 0.7597], ["O", 0.1296, 0.7391, 0.4579], ["O", 0.7018, 0.9609, 0.2921], ["O", 0.2773, 0.2211, 0.6856], ["O", 0.6075, 0.9348, 0.7826], ["Ga", 0.4622, 0.1791, 0.7503], ["O", 0.5001, 0.45, 0.5212], ["Ga", 0.6207, 0.2474, 0.5934], ["O", 0.3525, 0.4158, 0.6141], ["Al", 0.4416, 0.5891, 0.2959], ["Al", 0.8441, 0.58, 0.6168], ["Al", 0.2478, 0.9155, 0.4519], ["Al", 0.4003, 0.3439, 0.5659], ["Ga", 0.9607, 0.333, 0.3933], ["O", 0.167, 0.1489, 0.3422], ["O", 0.7619, 0.0688, 0.7184], ["O", 0.3523, 0.7891, 0.2669], ["O", 0.0267, 0.31, 0.6943], ["Al", 0.9274, 0.0754, 0.5895], ["O", 0.4084, 0.645, 0.4456], ["Al", 0.8645, 0.4997, 0.5233], ["O", 0.6228, 0.9152, 0.4113], ["O", 0.6948, 0.1975, 0.5272], ["Al", 0.2712, 0.2911, 0.8029], ["O", 0.759, 0.5367, 0.6804], ["Al", 0.5547, 0.7337, 0.4048], ["O", 0.0135, 0.0235, 0.5455], ["O", 0.8192, 0.8877, 0.2131], ["O", 0.9996, 0.6188, 0.6535], ["Al", 0.7092, 0.3613, 0.709], ["O", 0.0634, 0.0104, 0.7073], ["Al", 0.9971, 0.1462, 0.806], ["Al", 0.9934, 0.3674, 0.7512], ["O", 0.0732, 0.1654, 0.4536], ["O", 0.3668, 0.39, 0.4103], ["O", 0.8844, 0.4399, 0.7373], ["O", 0.6394, 0.2126, 0.758], ["O", 0.738, 0.6517, 0.595], ["O", 0.4773, 0.7085, 0.3459], ["O", 0.4779, 0.4657, 0.3171], ["O", 0.2657, 0.7805, 0.6006], ["O", 0.1859, 0.9825, 0.6177], ["O", 0.692, 0.2499, 0.6584], ["Ga", 0.1509, 0.6202, 0.6298], ["O", 0.2445, 0.0658, 0.8922], ["O", 0.9003, 0.2273, 0.7943], ["O", 0.1486, 0.8881, 0.3195], ["Ga", 0.0416, 0.6488, 0.4019], ["O", 0.6553, 0.6533, 0.3997], ["O", 0.9197, 0.9756, 0.7989], ["Al", 0.5022, 0.9817, 0.3984], ["Al", 0.4862, 0.5675, 0.759], ["O", 0.9484, 0.4136, 0.5061], ["O", 0.7861, 0.9093, 0.5834], ["O", 0.4422, 0.7921, 0.8828], ["O", 0.4893, 0.2974, 0.6096], ["O", 0.9566, 0.1545, 0.2726], ["Ga", 0.1513, 0.7548, 0.5373], ["Ga", 0.1578, 0.5064, 0.3303], ["Al", 0.5852, 0.2404, 0.3524], ["O", 0.7986, 0.0261, 0.4911], ["O", 0.7636, 0.429, 0.5784], ["O", 0.5025, 0.0536, 0.5858], ["O", 0.3815, 0.4564, 0.8024], ["Ga", 0.3414, 0.3079, 0.3523], ["O", 0.902, 0.9728, 0.3931], ["O", 0.2218, 0.6371, 0.5221], ["O", 0.8508, 0.2175, 0.4403], ["Al", 0.2167, 0.0464, 0.6755], ["O", 0.5924, 0.1542, 0.4032], ["Ga", 0.5055, 0.9197, 0.8365], ["Ga", 0.6148, 0.866, 0.7199], ["O", 0.5363, 0.3291, 0.7117], ["O", 0.1699, 0.6674, 0.3525], ["Ga", 0.6625, 0.5882, 0.5281], ["Ga", 0.9839, 0.6246, 0.7214], ["Al", 0.9973, 0.9123, 0.7617], ["O", 0.422, 0.9266, 0.4684], ["Al", 0.5242, 0.8439, 0.2969], ["Al", 0.8452, 0.4382, 0.3297], ["O", 0.0606, 0.1739, 0.6315], ["Ga", 0.455, 0.8647, 0.6065], ["H", 0.0118, 0.6193, 0.2835], ["H", 0.3045, 0.6958, 0.2556], ["H", 0.9107, 0.9058, 0.2122], ["H", 0.9314, 0.0915, 0.245], ["H", 0.1484, 0.1645, 0.8785], ["H", 0.6515, 0.1658, 0.8671], ["H", 0.4443, 0.7133, 0.8712], ["H", 0.2061, 0.0025, 0.9193]]}, "structure_after_r2scan": {"lattice_angstrom": [[11.424, 0.0, 0.0], [-5.712, 9.894, 0.0], [0.0, 0.0, 26.872]], "sites_fractional": [["W", 0.1256, 0.5741, 0.0604], ["Se", 0.7917, 0.2401, 0.9979], ["Se", 0.7924, 0.2404, 0.1221], ["W", 0.2929, 0.907, 0.0605], ["Se", 0.9589, 0.5731, 0.9979], ["Se", 0.9581, 0.5735, 0.1224], ["W", 0.126, 0.0753, 0.06], ["Se", 0.7917, 0.7401, 0.9974], ["Se", 0.7906, 0.7385, 0.1215], ["W", 0.2922, 0.4077, 0.0602], ["Se", 0.9591, 0.0742, 0.9976], ["Se", 0.9589, 0.0746, 0.1217], ["W", 0.4591, 0.7411, 0.0603], ["Se", 0.126, 0.4082, 0.9979], ["Se", 0.1253, 0.407, 0.1225], ["W", 0.4586, 0.2403, 0.0601], ["Se", 0.1253, 0.9063, 0.999], ["Se", 0.1243, 0.9068, 0.122], ["W", 0.625, 0.5733, 0.0595], ["Se", 0.2927, 0.242, 0.998], ["Se", 0.2923, 0.241, 0.1224], ["W", 0.7923, 0.9068, 0.06], ["Se", 0.4581, 0.5744, 0.9978], ["Se", 0.4594, 0.5742, 0.1223], ["W", 0.6254, 0.0732, 0.0602], ["Se", 0.2921, 0.7405, 0.9983], ["Se", 0.2925, 0.7404, 0.1228], ["W", 0.792, 0.407, 0.06], ["Se", 0.4587, 0.0732, 0.998], ["Se", 0.4593, 0.074, 0.1225], ["W", 0.9571, 0.7388, 0.0599], ["Se", 0.6251, 0.4063, 0.9977], ["Se", 0.6253, 0.4074, 0.122], ["W", 0.9593, 0.2412, 0.0598], ["Se", 0.6256, 0.907, 0.9979], ["Se", 0.6268, 0.9071, 0.1226], ["Al", 0.7575, 0.8409, 0.2713], ["O", 0.5218, 0.8692, 0.5412], ["O", 0.1854, 0.0223, 0.4219], ["Al", 0.991, 0.0866, 0.3322], ["Al", 0.1161, 0.471, 0.5311], ["O", 0.9378, 0.737, 0.3859], ["Al", 0.6522, 0.5694, 0.3441], ["O", 0.7923, 0.5803, 0.4848], ["Al", 0.9495, 0.7888, 0.321], ["O", 0.3373, 0.0361, 0.7165], ["O", 0.7613, 0.7005, 0.3046], ["O", 0.6611, 0.6452, 0.769], ["O", 0.9193, 0.4844, 0.3949], ["Al", 0.6908, 0.7803, 0.6185], ["O", 0.691, 0.4395, 0.3495], ["O", 0.2692, 0.6043, 0.6714], ["Al", 0.2728, 0.0417, 0.8351], ["O", 0.1415, 0.2277, 0.8513], ["O", 0.6945, 0.7553, 0.4966], ["O", 0.7282, 0.2691, 0.3092], ["Al", 0.3985, 0.5765, 0.6465], ["O", 0.9283, 0.7561, 0.7374], ["O", 0.4667, 0.523, 0.6948], ["O", 0.356, 0.1997, 0.8031], ["O", 0.1437, 0.9314, 0.7929], ["O", 0.1576, 0.4504, 0.3962], ["Al", 0.0083, 0.3103, 0.6296], ["O", 0.329, 0.949, 0.3899], ["Al", 0.1321, 0.2337, 0.5123], ["O", 0.9863, 0.6595, 0.5599], ["O", 0.8407, 0.1689, 0.6172], ["O", 0.4152, 0.2012, 0.3439], ["O", 0.4865, 0.9594, 0.3308], ["O", 0.5676, 0.7389, 0.2591], ["O", 0.0916, 0.4681, 0.5978], ["Al", 0.1119, 0.2059, 0.6965], ["Al", 0.8586, 0.2307, 0.5039], ["O", 0.9858, 0.4114, 0.3175], ["O", 0.9988, 0.2496, 0.5449], ["O", 0.2238, 0.9485, 0.5182], ["O", 0.9388, 0.8774, 0.4742], ["O", 0.218, 0.4182, 0.4995], ["Al", 0.2483, 0.0516, 0.3589], ["Ga", 0.2915, 0.8517, 0.3251], ["O", 0.2658, 0.2169, 0.5411], ["Ga", 0.8184, 0.7221, 0.4397], ["Ga", 0.5572, 0.0418, 0.5208], ["O", 0.4487, 0.7125, 0.7447], ["O", 0.6623, 0.1113, 0.8468], ["Al", 0.2706, 0.6381, 0.7364], ["Al", 0.812, 0.0613, 0.42], ["Al", 0.8341, 0.9131, 0.516], ["O", 0.8954, 0.169, 0.3591], ["Al", 0.29, 0.4724, 0.4385], ["O", 0.7199, 0.8012, 0.685], ["O", 0.5665, 0.9501, 0.6635], ["O", 0.1882, 0.7421, 0.7347], ["Al", 0.442, 0.3687, 0.6653], ["Al", 0.7142, 0.1177, 0.6627], ["O", 0.9386, 0.9321, 0.3004], ["Al", 0.037, 0.0202, 0.4362], ["O", 0.2771, 0.5229, 0.2839], ["O", 0.9372, 0.6223, 0.2977], ["O", 0.515, 0.7238, 0.6165], ["Al", 0.1782, 0.0427, 0.559], ["Al", 0.7256, 0.1317, 0.7786], ["O", 0.136, 0.2431, 0.7619], ["O", 0.3723, 0.9677, 0.8128], ["Al", 0.7542, 0.6795, 0.7167], ["Ga", 0.806, 0.1618, 0.3], ["Ga", 0.3993, 0.7599, 0.4941], ["O", 0.1493, 0.5119, 0.7713], ["Al", 0.2619, 0.9026, 0.7598], ["O", 0.1363, 0.7533, 0.4577], ["O", 0.7084, 0.9734, 0.2905], ["O", 0.2838, 0.2365, 0.6852], ["O", 0.6078, 0.9495, 0.782], ["Ga", 0.4682, 0.1943, 0.7519], ["O", 0.5091, 0.4619, 0.5206], ["Ga", 0.6289, 0.2629, 0.5932], ["O", 0.3607, 0.4312, 0.6135], ["Al", 0.4479, 0.601, 0.2948], ["Al", 0.8507, 0.5942, 0.6165], ["Al", 0.2551, 0.9299, 0.4513], ["Al", 0.4083, 0.3585, 0.5658], ["Ga", 0.9683, 0.347, 0.3921], ["O", 0.1738, 0.1631, 0.3421], ["O", 0.7673, 0.0826, 0.7186], ["O", 0.3601, 0.8039, 0.2661], ["O", 0.0321, 0.3238, 0.6945], ["Al", 0.9342, 0.091, 0.5888], ["O", 0.4155, 0.6583, 0.4452], ["Al", 0.8722, 0.515, 0.5226], ["O", 0.6295, 0.9284, 0.4104], ["O", 0.7023, 0.2117, 0.5264], ["Al", 0.276, 0.3033, 0.8032], ["O", 0.7643, 0.5499, 0.6799], ["Al", 0.5608, 0.7466, 0.404], ["O", 0.0217, 0.0398, 0.5452], ["O", 0.8243, 0.8908, 0.2113], ["O", 0.006, 0.6327, 0.6533], ["Al", 0.7144, 0.375, 0.7091], ["O", 0.0703, 0.0247, 0.7066], ["Al", 0.0021, 0.1594, 0.8057], ["Al", 0.999, 0.3818, 0.7513], ["O", 0.0829, 0.1807, 0.4535], ["O", 0.3751, 0.4052, 0.4095], ["O", 0.8905, 0.4543, 0.7368], ["O", 0.6458, 0.2274, 0.758], ["O", 0.7456, 0.6669, 0.5948], ["O", 0.4839, 0.7208, 0.345], ["O", 0.4867, 0.4793, 0.3164], ["O", 0.2732, 0.7954, 0.6002], ["O", 0.1932, 0.9976, 0.6176], ["O", 0.6993, 0.2648, 0.6584], ["Ga", 0.1579, 0.6352, 0.6293], ["O", 0.2367, 0.0652, 0.8939], ["O", 0.9062, 0.2414, 0.7939], ["O", 0.1561, 0.9024, 0.3191], ["Ga", 0.0495, 0.6631, 0.4012], ["O", 0.6629, 0.6676, 0.3993], ["O", 0.9254, 0.9893, 0.7976], ["Al", 0.5092, 0.9953, 0.3975], ["Al", 0.4932, 0.5815, 0.7586], ["O", 0.9563, 0.4288, 0.5058], ["O", 0.7937, 0.9242, 0.5832], ["O", 0.4352, 0.8135, 0.8845], ["O", 0.4972, 0.3124, 0.6098], ["O", 0.9644, 0.1695, 0.2725], ["Ga", 0.1582, 0.7681, 0.5357], ["Ga", 0.1673, 0.5219, 0.3305], ["Al", 0.5932, 0.2552, 0.3523], ["O", 0.8053, 0.0405, 0.4904], ["O", 0.7712, 0.4437, 0.5778], ["O", 0.5108, 0.0689, 0.5855], ["O", 0.3869, 0.4679, 0.8007], ["Ga", 0.3485, 0.3225, 0.3514], ["O", 0.9095, 0.9868, 0.3929], ["O", 0.2297, 0.6508, 0.5219], ["O", 0.8597, 0.2324, 0.4394], ["Al", 0.2246, 0.062, 0.6753], ["O", 0.6006, 0.1675, 0.4025], ["Ga", 0.5104, 0.9368, 0.8373], ["Ga", 0.6198, 0.8801, 0.72], ["O", 0.5419, 0.3433, 0.7124], ["O", 0.1797, 0.6826, 0.353], ["Ga", 0.6695, 0.6031, 0.5276], ["Ga", 0.9914, 0.6391, 0.7213], ["Al", 0.0036, 0.926, 0.7609], ["O", 0.4296, 0.9403, 0.4682], ["Al", 0.5312, 0.8563, 0.2956], ["Al", 0.853, 0.4524, 0.3299], ["O", 0.0669, 0.1893, 0.6313], ["Ga", 0.4619, 0.8795, 0.6063], ["H", 0.0144, 0.6314, 0.2799], ["H", 0.312, 0.7171, 0.2497], ["H", 0.9169, 0.9122, 0.2104], ["H", 0.9454, 0.1116, 0.2436], ["H", 0.1501, 0.1814, 0.8801], ["H", 0.6761, 0.1789, 0.871], ["H", 0.4754, 0.7574, 0.8883], ["H", 0.1943, 0.9968, 0.9192]]}, "definitions": "The barrier for holes is the channel's valence edge less the insulator's, and that for electrons is the insulator's conduction edge less the channel's. By our own rule, the glass's valence edge passes over one filled level for every 20 anions, which in oxides usually puts it 0.2 to 0.7 eV under the highest, and with nitrogen can put it further. Its conduction edge passes over up to as many empty levels that are spread over fewer than ten atoms.", "run_times": ["r²SCAN and HSE06 on the channel in our DFT code, 2 runs (3 to 12 atoms): 24 to 45 s each on 16 vCPUs (AMD EPYC, Intel Xeon).", "melt, quench and vibrations of the glass with PET-MAD, 6 runs (125 atoms): 1,809 to 3,033 s each on 4 vCPUs (AMD EPYC, Intel Xeon).", "r²SCAN relaxation of the glass in our DFT code, 6 runs (125 atoms): 130 to 569 s each on 16 vCPUs (AMD EPYC).", "levels of the glass in our DFT code, once with HSE06 and twice with dielectric-dependent PBE0, 6 runs (125 atoms): 205 to 572 s each on 16 vCPUs (AMD EPYC, Intel Xeon).", "melt and quench of the film with PET-MAD, 16 runs (162 atoms): 1,930 to 3,237 s each on 4 vCPUs (AMD EPYC).", "relaxation of the sheet on the film with PET-MAD and D3, 16 runs (198 atoms): 364 to 980 s each on 4 vCPUs (AMD EPYC).", "r²SCAN+rVV10 relaxation of the stack in our DFT code, 16 runs (198 atoms): 70 to 210 s each on 16 vCPUs (AMD EPYC, Intel Xeon)."]}